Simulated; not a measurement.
{"formula": "CeCd3As3", "space_group": "Cmcm", "property": "orbital make-up of the electronic states", "method": {"name": "r²SCAN+rVV10, with Löwdin's projections of the states", "program": "our DFT code", "known_error": "In our tests on 61 crystals, our DFT code and VASP agreed within 0.05 eV on a centre and 1 point on a share nine times in ten, but another choice of orbitals often changes a share by 10 to 60% of itself, and typically moves a centre by 0.1 eV, or by 0.3 for an early metal's d and 0.7 for a metal's p."}, "notes": ["Our DFT code projects the states on free atoms' orbitals, made orthogonal by Löwdin's method, and our own script averages over energy, so counts and shares are approximate.", "A shell's centre is the mean energy of the middle 80% of its filled states, over all its element's atoms, and its marks are the means around their 10% and 90% points. Its count includes its share of the bonds, so a formally empty shell has one too.", "In our tests against measurement (in arXiv:1505.05245 and arXiv:2007.11150), r²SCAN put the d states of Zn and Cd 1.6 to 3.2 eV too high.", "Energies are from the valence-band top, and states are counted down to −12 eV, or −17 for Ce 5d, Cd 4d, As 4s and As 4p. A shell may have gaps between its marks, so its centre is a mean and needn't be a level. Weight in a distant band can pull a mark far out, and the centre too.", "The shares of the highest filled and the lowest empty state are means over any states that are degenerate with them. Those within 0.3 eV can differ, since a flatter band nearby can outweigh that state.", "The rest of the states lies in shells that aren't named, such as most elements' outer s, or in no orbital, as between the atoms. At the lowest empty state it is so large that the named shells are a poor description. Most metals' empty p shells aren't projected on, so their neighbours' counts and shares take in part of that weight.", "The d shell of Ce is wide enough to take in part of the neighbours' states, so its weight in the filled states can be too high.", "These states are calculated without spin–orbit coupling, which would split Ce 4f.", "The remaining notes are on the crystal's structure and ground state.", "The crystal's relaxation began in space group Ama2 with 14 atoms in the primitive cell, and ended within 0.03 Å of the higher symmetry of space group Cmcm.", "r²SCAN leaves the 4f electron of trivalent Ce at the Fermi level, which can make an insulator a metal. A partly filled 4f shell has several states in r²SCAN, and a calculation can end in one that is up to 0.1 eV per atom above the lowest.", "In our tests on intermetallic compounds and pnictides of trivalent Ce, HSE06 narrowed the gap in over a third, and widened it in most others. So the gap in r²SCAN+rVV10 can be too wide as well as too narrow.", "r²SCAN+rVV10 can choose the wrong magnetic order, or give one to a crystal that really has none."], "structure": {"cell": {"a": 4.408, "b": 7.647, "c": 21.287}, "sites": [["Ce", "4a", 0, 0, 0], ["Cd", "4c", 0, 0.2724, 0.25], ["Cd", "8f", 0, 0.33, 0.627], ["As", "4c", 0, 0.6043, 0.25], ["As", "8f", 0, 0.3345, 0.0784]], "relaxed_in": "r²SCAN+rVV10", "starting_structure": "a calculated one from the Materials Project"}, "values": {"filled_shells": {"Ce 5d": {"electrons_per_atom": 2.0, "centre_eV": null, "lower_mark_eV": null, "upper_mark_eV": -1.5}, "Ce 4f": {"electrons_per_atom": 1.3, "centre_eV": -0.19, "lower_mark_eV": -1.6, "upper_mark_eV": 0.0}, "Cd 4d": {"electrons_per_atom": 10.0, "centre_eV": -8.98, "lower_mark_eV": -9.4, "upper_mark_eV": -8.5}, "As 4s": {"electrons_per_atom": 1.7, "centre_eV": -10.84, "lower_mark_eV": -11.8, "upper_mark_eV": -6.9}, "As 4p": {"electrons_per_atom": 4.4, "centre_eV": -2.54, "lower_mark_eV": -5.2, "upper_mark_eV": -1.1}}, "shares_within_0.3_eV_of_the_valence_band_top_percent": {"Ce 4f": 91, "As 4p": 7, "Cd 4d": 1, "the rest": 1}, "shares_within_0.3_eV_of_the_conduction_band_bottom_percent": {"Ce 4f": 79, "Ce 5d": 10, "As 4p": 4, "As 4s": 1, "the rest": 6}, "shares_of_the_highest_filled_state_percent": {"Ce 4f": 99}, "shares_of_the_lowest_empty_state_percent": {"As 4s": 36, "As 4p": 9, "Ce 5d": 2, "Cd 4d": 1, "the rest": 53}}, "ground_state": {"method": "r²SCAN+rVV10", "program": "our DFT code", "energy_above_hull_meV_per_atom": 0, "magnetic_order": "antiferromagnetic"}, "notes_on_the_results": {"notes": ["Part of Ce 5d lies far down, among the s bands, which pull its lower mark down to −10.0 eV, and can pull its centre too, which comes out at −3.41 eV, so neither is given as a value."]}, "run_times": {"this_property": ["Our DFT code, r²SCAN+rVV10 single point with density of states (28 atoms, 84 k-points, 312-point k-mesh for the density of states, spin-polarised): 9.8 min on 16 vCPUs (Intel Xeon)."]}}